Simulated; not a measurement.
{"formula": "C9H17CoN6", "space_group": "P-1", "property": "band gap", "method": {"name": "HSE06, without phonons or spin–orbit coupling, but for the values that name the coupling", "program": "dft", "known_error": "In our tests on crystals of molecules or rare-gas atoms, HSE06's gap was 2 to 4.6 eV narrower than our G₀W₀'s and 3.8 narrower than one measured band gap, though 0.3 above one edge of absorption."}, "notes": ["If this gap lies between the filled and the empty d levels of Co, HSE06 may overstate it, since in pyrite it sets such levels over 1 eV farther apart than GW does (Zhang and Jiang, 2021, Front. Chem. 9, 747972).", "Coordinates of k are in the reciprocal axes of the conventional cell."], "structure": {"cell": {"a": 6.505, "b": 7.057, "c": 13.989, "alpha": 77.82, "beta": 79.26, "gamma": 67.89}, "sites": [["Co", "2i", 0.236, 0.4507, 0.2178], ["C", "2i", 0.018, 0.5858, 0.7032], ["C", "2i", 0.0102, 0.7755, 0.0747], ["C", "2i", 0.0646, 0.141, 0.8292], ["C", "2i", 0.0524, 0.8097, 0.3321], ["C", "2i", 0.2396, 0.7027, 0.3963], ["C", "2i", 0.2932, 0.4712, 0.4221], ["C", "2i", 0.3204, 0.1866, 0.1871], ["C", "2i", 0.4724, 0.1364, 0.3734], ["C", "2i", 0.5023, 0.5241, 0.8579], ["N", "2i", 0.0833, 0.5478, 0.0992], ["N", "2i", 0.1201, 0.7519, 0.2327], ["N", "2i", 0.1717, 0.6113, 0.6521], ["N", "2i", 0.3357, 0.5133, 0.9017], ["N", "2i", 0.3648, 0.0271, 0.1621], ["N", "2i", 0.4016, 0.3603, 0.3371], ["H", "2i", 0.0027, 0.9783, 0.325], ["H", "2i", 0.0536, 0.4965, 0.8906], ["H", "2i", 0.0934, 0.2336, 0.6356], ["H", "2i", 0.1053, -0.0269, 0.8396], ["H", "2i", 0.1249, 0.1658, 0.9721], ["H", "2i", 0.1537, 0.8148, 0.0349], ["H", "2i", 0.1422, 0.4349, 0.4513], ["H", "2i", 0.2118, 0.1769, 0.7919], ["H", "2i", 0.1881, 0.4861, 0.0405], ["H", "2i", 0.1904, 0.7656, 0.4656], ["H", "2i", 0.2447, 0.811, 0.2015], ["H", "2i", 0.3248, 0.0937, 0.4004], ["H", "2i", 0.3904, 0.735, 0.3603], ["H", "2i", 0.407, 0.4082, 0.4789], ["H", "2i", 0.4244, 0.9007, 0.5672], ["H", "2i", 0.4319, 0.9492, 0.686], ["H", "2i", 0.4526, 0.6093, 0.6845]], "relaxed_in": "r²SCAN+rVV10", "starting_structure": "a measured one from the Crystallography Open Database"}, "values": {"band_gap_eV": 5.73, "gap_type": "indirect", "valence_top_at": "zone-boundary point k = (0.5, 0.5, 0.5)", "conduction_bottom_at": "Γ", "least_direct_gap_eV": 5.8, "least_direct_gap_at": "zone-boundary point k = (0, 0.5, 0.5)", "band_gap_with_spin_orbit_eV": 5.72}, "ground_state": {"method": "r²SCAN+rVV10", "program": "dft", "energy_above_hull_meV_per_atom": 147, "band_gap_eV": 3.53, "magnetic_order": "none"}, "notes_on_the_results": {"notes": ["The gap with spin–orbit coupling is HSE06's, less the 0.01 eV that the coupling takes from the gap in r²SCAN on this structure.", "The remaining notes are on the crystal's structure and ground state.", "Its volume ends 6% smaller than in the measured structure from which it began. The calculation leaves out thermal and zero-point expansion."]}, "run_times": {"this_property": ["HSE06 single point with band energies (66 atoms, 12 k-points, bands at 7 k-points): 68 s on 16 vCPUs (Intel Xeon).", "r²SCAN single point, 2 runs (66 atoms): 13 s (24 k-points) and 27 s (80 k-points) on 16 vCPUs (Intel Xeon).", "r²SCAN single point with band energies, 3 runs (66 atoms, 24 k-points): from 17 s (bands at 81 k-points) to 69 s (bands at 78 k-points) on 16 vCPUs, summing to 1.8 min.", "r²SCAN+SOC single point with band energies (66 atoms, 24 k-points, with a search for the band edges over many further k-points): 23 s on 16 vCPUs (AMD EPYC).", "Together these used 63 vCPU-minutes.", "Of these, the runs added for a study of the band edges with spin–orbit coupling (methods run: r²SCAN, r²SCAN+SOC) used 45 vCPU-minutes.", "A calculation may also rest on runs that weren't added for it."]}}